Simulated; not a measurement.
{"material": "amorphous As₅₁Sb₉S₄₀", "family": "chalcogenide glasses", "design": {"Ge": 0, "As": 51, "Sb": 9, "Si": 0, "Ga": 0, "chalcogens": {"S": 100}}, "nominal_atomic_percent": {"As": 51, "Sb": 9, "S": 40.0}, "method": "One small cell of this glass, which a learned potential quenched from the melt. r²SCAN-D3 in the DFT code relaxed the atoms without spin, in a cell whose volume the potential had set, and HSE06 was run on the result. A gap lies between a cell's highest filled and lowest empty levels at Γ. The gap without tail states leaves about four orbitals per hundred atoms out of each band. The formation energy is from the elements' crystals, with no correction. The quench is many orders of magnitude faster than any real melt's, and the glass has no hydrogen or pores, so a deposited film may be denser or lighter. This composition may crystallise or unmix when it is really melted. In tests r²SCAN-D3 lowered the potential's resting cells by 20 to 75 meV/atom, so the potential's structures are approximate. No glass with Sb and without Ge was compared with measurements. In such selenides this potential has given Sb four Se at 2.72 Å, where measured Ge–Ga–Sb–Se glasses have three at 2.58 Å, so this network may be its artefact.", "check_against_measurements": "None of these values has been checked against measurements.", "atoms_in_the_cell": {"As": 41, "S": 32, "Sb": 7}, "shows_crystalline_order": false, "formation_energy_ev_per_atom": -0.026, "r2scan_gap_ev": 1.137, "r2scan_gap_without_tail_states_ev": 1.713, "hse06_gap_ev": 1.553, "hse06_gap_without_tail_states_ev": 2.178, "relaxation": {"converged": true, "steps": 19, "energy_change_ev": -2.446, "largest_force_left_ev_per_angstrom": 0.06}, "structure_from_the_learned_potential": {"cubic_cell_side_angstrom": 13.063, "positions_angstrom": {"As": [[11.622, 0.874, 6.531], [8.84, 12.052, 5.98], [9.708, 3.76, 12.097], [8.817, 8.998, 8.213], [6.959, 6.04, 8.413], [1.987, 9.989, 12.301], [10.743, 7.091, 2.879], [4.352, 5.324, 10.085], [6.293, 11.674, 7.827], [7.496, 8.609, 2.314], [1.699, 0.218, 5.2], [0.616, 2.235, 6.234], [5.649, 10.163, 1.7], [7.378, 11.958, 2.032], [8.376, 12.623, 12.86], [8.122, 2.91, 0.79], [11.601, 2.645, 0.251], [12.242, 5.707, 5.835], [1.489, 7.622, 9.193], [12.284, 2.574, 9.693], [9.677, 9.544, 12.508], [5.019, 12.602, 10.819], [3.789, 8.161, 12.478], [4.603, 6.422, 4.966], [11.171, 8.354, 10.848], [3.851, 7.753, 10.037], [2.766, 11.872, 7.977], [0.976, 7.061, 0.812], [3.31, 4.095, 5.053], [5.86, 9.609, 12.366], [8.52, 11.028, 10.943], [7.252, 1.569, 11.958], [11.63, 8.166, 6.237], [4.612, 0.454, 7.407], [10.798, 0.216, 0.52], [1.431, 2.171, 8.598], [7.743, 8.043, 12.935], [12.191, 5.063, 9.37], [8.503, 1.004, 4.472], [12.807, 11.857, 5.835], [10.924, 1.544, 4.246]], "S": [[12.106, 6.018, 1.378], [0.378, 9.213, 0.699], [5.032, 3.007, 3.831], [9.525, 7.362, 9.629], [2.867, 11.416, 0.72], [1.303, 5.37, 8.736], [1.717, 8.26, 7.033], [6.786, 11.137, 5.664], [4.933, 1.076, 1.005], [4.373, 6.812, 2.753], [8.916, 10.375, 2.582], [4.815, 5.365, 7.879], [9.045, 2.159, 10.644], [3.754, 10.962, 9.827], [6.637, 8.308, 8.33], [2.645, 9.634, 4.036], [1.238, 13.038, 9.179], [0.169, 2.56, 11.751], [6.537, 4.526, 0.788], [8.165, 12.971, 7.944], [9.371, 8.077, 6.164], [11.043, 4.706, 7.435], [6.837, 6.21, 5.253], [12.056, 12.066, 12.205], [10.714, 5.264, 4.244], [4.835, 1.362, 9.444], [8.006, 2.742, 5.838], [12.131, 8.551, 4.005], [6.541, 5.63, 10.611], [11.8, 9.981, 9.392], [1.837, 4.409, 3.483], [1.001, 0.562, 3.071]], "Sb": [[10.81, 12.144, 10.055], [1.977, 7.216, 3.388], [11.996, 12.327, 3.256], [4.359, 3.439, 1.407], [7.441, 4.224, 3.945], [3.889, 9.014, 6.044], [3.107, 0.46, 12.542]]}}, "structure_relaxed_by_dft": {"cubic_cell_side_angstrom": 13.063, "positions_angstrom": {"As": [[11.636, 0.837, 6.77], [9.071, 11.849, 5.307], [9.505, 4.078, 11.892], [8.765, 8.759, 8.038], [7.094, 5.695, 8.47], [2.068, 9.895, 12.061], [10.612, 6.872, 2.81], [4.505, 5.142, 10.36], [6.791, 11.348, 7.459], [7.433, 9.056, 2.339], [1.804, 0.034, 5.587], [0.709, 2.065, 6.675], [5.436, 10.413, 1.62], [6.945, 12.426, 1.84], [8.143, 13.061, 12.772], [7.887, 3.22, 0.542], [11.162, 3.014, 0.322], [12.301, 5.674, 5.793], [1.558, 7.43, 9.562], [12.281, 2.667, 9.905], [9.563, 9.756, 12.576], [4.951, 12.667, 10.605], [3.889, 8.149, 12.458], [4.389, 6.115, 5.174], [10.967, 8.486, 10.968], [3.997, 7.558, 10.045], [3.253, 11.747, 7.565], [1.113, 7.187, 1.131], [3.288, 3.778, 5.014], [5.809, 9.74, 12.333], [8.507, 11.386, 11.042], [7.04, 1.925, 11.672], [11.458, 8.079, 6.11], [5.195, 0.092, 6.961], [10.426, 0.592, 0.773], [1.434, 1.918, 9.057], [7.7, 8.219, 13.022], [12.398, 5.064, 9.284], [8.855, 1.006, 4.159], [12.825, 11.773, 6.147], [11.241, 1.51, 4.394]], "S": [[12.076, 6.365, 1.143], [0.685, 9.35, 0.764], [5.035, 2.774, 3.68], [9.848, 7.286, 9.383], [2.834, 11.678, 0.146], [1.499, 5.345, 8.602], [1.417, 8.829, 7.827], [7.017, 10.885, 5.228], [4.974, 1.313, 0.527], [4.151, 6.808, 3.051], [8.68, 10.98, 2.402], [4.985, 4.903, 8.14], [8.979, 2.422, 10.439], [4.181, 10.88, 9.517], [6.679, 7.948, 8.168], [2.228, 9.688, 4.414], [1.134, 12.883, 9.872], [12.966, 2.944, 12.072], [6.305, 4.812, 0.809], [8.72, 12.546, 7.477], [9.25, 7.745, 6.057], [11.201, 4.538, 7.401], [6.586, 5.736, 5.334], [11.792, 12.42, 12.645], [10.75, 5.105, 4.23], [5.252, 1.146, 8.932], [7.984, 2.322, 5.784], [11.787, 8.48, 3.893], [6.698, 5.597, 10.729], [11.792, 10.178, 9.733], [1.81, 4.119, 3.515], [1.388, 0.299, 3.358]], "Sb": [[10.921, 12.423, 10.297], [1.794, 7.221, 3.782], [12.278, 12.232, 3.527], [4.272, 3.464, 1.346], [7.329, 3.825, 3.972], [3.479, 9.246, 6.46], [2.699, 0.591, 11.736]]}}, "run_times": ["a learned potential's quench at 0.5 K/ps in LAMMPS, 4 melts to a run, 4 runs (400 atoms): 4,849 to 6,489 s each on 4 vCPUs (AMD EPYC, Intel Xeon).", "a learned potential's quench of 6 small cells in LAMMPS (80 atoms): 263 s on 4 vCPUs (AMD EPYC).", "r²SCAN-D3 relaxation, 6 runs (80 atoms): 109 to 241 s each on 16 vCPUs (AMD EPYC, Intel Xeon).", "r²SCAN-D3 single point, 6 runs (80 atoms): 8 to 30 s each on 16 vCPUs (AMD EPYC, Intel Xeon).", "HSE06 single point, 6 runs (80 atoms): 31 to 99 s each on 16 vCPUs (Intel Xeon)."]}